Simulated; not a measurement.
{"formula": "Rb2TeBr6", "space_group": "Fm-3m", "property": "relaxed structure and ground state", "method": {"name": "PBEsol", "program": "VASP 6.6.1", "in_general": "The crystal is relaxed with density functional theory in VASP, a plane-wave PAW code, using PBEsol, a GGA functional, with spin. DFT starts from a learned potential's guess (PET-MAD or PET-OMat) where that lies near the starting structure, and from the starting structure too where the guess goes far. A few collinear magnetic orders are tried wherever a moment survives, and the relaxation keeps the starting symmetry unless such an order lowers it. All this is at 0 K, for perfectly ordered crystals, without zero-point energy, spin–orbit coupling, a Hubbard U or long-range dispersion forces. VASP gives the energies, forces and stresses, and our own optimiser moves the atoms and the cell, with the stress corrected for the finite cutoff."}, "structure": {"cell": {"a": 10.708}, "sites": [["Rb", "8c", 0.25, 0.25, 0.25], ["Te", "4a", 0, 0, 0], ["Br", "24e", 0.2523, 0, 0]], "relaxed_in": "PBEsol", "starting_structure": "a calculated one from the Materials Project", "before_relaxation": {"space_group": "Fm-3m", "cell": {"a": 11.128}, "sites": [["Rb", "8c", 0.25, 0.25, 0.25], ["Te", "4a", 0, 0, 0], ["Br", "24e", 0.2457, 0, 0]]}}, "values": {"volume_Å3_per_atom": 34.1, "density_g_per_cm3": 4.21, "formation_energy_eV_per_atom": -1.049, "band_gap_eV": 1.81, "least_direct_gap_eV": 2.12, "magnetic_order": "none"}, "notes_on_the_results": {"notes": ["Relaxed Rb₂TeBr₆: space group Fm-3m, 9 atoms in the primitive cell, 34.10 Å³ per atom, 4.21 g/cm³", "Neighbours: Rb has 12 Br at 3.79 Å [RbBr₁₂ cuboctahedron]. Te has 6 Br at 2.70 Å [TeBr₆ octahedron]. Br has 1 Te at 2.70 Å and 4 Rb at 3.79 Å.", "Formation energy: −1.049 eV per atom, from bcc Rb (space group Im-3m), trigonal Te (space group P3_121) and solid Br₂ (space group Cmce).", "Magnetism: no moments survive from a start with parallel spins.", "Band gap (PBEsol): 1.81 eV, indirect, from W to L. The least direct gap is 2.12 eV, at L."]}, "run_times": {"this_calculation": ["The learned potential PET-MAD, first guess at the structure, which DFT may not use (9 atoms): 13 s on 4 vCPUs (AMD EPYC).", "VASP, PBEsol single point, 2 runs (9 atoms): 21 s (4×4×4 k-mesh) and 33 s (16 k-points, spin-polarised, light settings) on 16 vCPUs (AMD EPYC).", "The learned potential PET-OMat, finite-difference Hessian to precondition DFT's relaxation (9 atoms): 10 s on 4 vCPUs (AMD EPYC).", "VASP, PBEsol relaxation (9 atoms, 16 k-points, 4 steps): 46 s on 16 vCPUs (AMD EPYC).", "VASP, PBEsol single point with band energies (9 atoms, 3×3×3 k-mesh, bands at 33 k-points): 76 s on 16 vCPUs (AMD EPYC).", "Together these used 48 vCPU-minutes."]}}